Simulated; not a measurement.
{"formula": "C14H13N3", "space_group": "P-1", "property": "spin–orbit splittings at the band edges", "method": {"name": "r²SCAN with spin–orbit coupling", "program": "dft", "known_error": "In our tests on 11 semiconductors with no atom heavier than tellurium, r²SCAN's split-off energies were typically 5% under the measured ones (in Carrier and Wei, arXiv:cond-mat/0403409), while its gaps are usually too narrow, and its spin splittings have had only one test against measurement (Sakano et al., arXiv:1205.3005)."}, "notes": ["The bands, and so the gap, were made self-consistent with spin–orbit coupling, with no atom moved.", "The crystal has an inversion, which with time reversal keeps every level twofold, so no band's spins are split.", "Coordinates of k are in the reciprocal axes of the conventional cell.", "The remaining notes are on the crystal's structure and ground state.", "In a crystal of molecules, the gap in r²SCAN+rVV10 was typically 35 to 45% narrower than by G₀W₀ in our tests."], "values": {"r²SCAN_gap_without_the_coupling_eV": 2.57, "r²SCAN_gap_with_the_coupling_eV": 2.56, "valence_top_at": "near k = (0.13, 0.46, 0.42)", "conduction_bottom_at": "zone-boundary point k = (0, 0.5, 0.5)", "valence_spin_splitting_meV": 0, "valence_spin_splitting_coefficient_α_eV_Å": 0, "conduction_spin_splitting_meV": 0, "conduction_spin_splitting_coefficient_α_eV_Å": 0}, "structure": {"cell": {"a": 7.765, "b": 7.9, "c": 9.149, "alpha": 89.04, "beta": 86.31, "gamma": 87.61}, "sites": [["C", "2i", 0.0037, 0.1548, 0.3195], ["C", "2i", 0.0029, 0.9199, 0.8286], ["C", "2i", 0.1269, 0.7806, 0.4362], ["C", "2i", 0.1399, 0.8473, 0.5791], ["C", "2i", 0.1513, 0.227, 0.3638], ["C", "2i", 0.1522, 0.2939, 0.5036], ["C", "2i", 0.1922, 0.5968, 0.1398], ["C", "2i", 0.2284, 0.5418, -0.0031], ["C", "2i", 0.2852, 0.7283, 0.1928], ["C", "2i", 0.2949, 0.915, 0.6184], ["C", "2i", 0.3082, 0.3752, 0.5527], ["C", "2i", 0.3545, 0.6155, 0.9051], ["C", "2i", 0.4135, 0.8016, 0.1003], ["C", "2i", 0.4469, 0.7454, 0.9585], ["H", "2i", 0.1198, 0.0921, 0.108], ["H", "2i", -0.0306, 0.9455, 0.1812], ["H", "2i", 0.0933, 0.539, 0.2095], ["H", "2i", 0.1056, 0.8577, 0.8888], ["H", "2i", 0.1564, 0.4387, 0.9576], ["H", "2i", 0.2658, 0.2317, 0.2902], ["H", "2i", 0.2778, 0.5095, 0.5727], ["H", "2i", 0.3457, 0.3177, 0.656], ["H", "2i", 0.359, 0.8683, 0.3613], ["H", "2i", 0.3828, 0.5706, 0.7947], ["H", "2i", 0.4164, 0.3631, 0.4712], ["H", "2i", 0.4539, 0.1955, 0.111], ["H", "2i", 0.4872, 0.9019, 0.1414], ["N", "2i", 0.0167, 0.2894, 0.6013], ["N", "2i", 0.2642, 0.7908, 0.3358], ["N", "2i", 0.4248, 0.968, 0.6487]], "relaxed_in": "r²SCAN+rVV10", "starting_structure": "a measured one from the Crystallography Open Database"}, "ground_state": {"method": "r²SCAN+rVV10", "program": "dft", "energy_above_hull_meV_per_atom": 175, "magnetic_order": "none"}, "notes_on_the_results": {"notes": ["Without the coupling, neither edge is a threefold level that lies clear of the other bands, so no split-off energy is given.", "The remaining notes are on the crystal's structure and ground state.", "Its volume ends 7% smaller than in the measured structure from which it began. The calculation leaves out thermal and zero-point expansion."]}, "run_times": {"this_property": ["r²SCAN single point, 2 runs (60 atoms): 12 s (72 k-points) and 13 s (3×3×3 k-mesh) on 16 vCPUs (AMD EPYC).", "r²SCAN single point with band energies, 3 runs (60 atoms, 3×3×3 k-mesh): from 9 s (bands at 25 k-points) to 18 s (bands at 79 k-points) on 16 vCPUs (AMD EPYC), summing to 38 s.", "r²SCAN+SOC single point with band energies (60 atoms, 3×3×3 k-mesh, with a search for the band edges over many further k-points): 26 s on 16 vCPUs (AMD EPYC).", "Together these used 24 vCPU-minutes."]}}